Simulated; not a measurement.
{"formula": "MnAu2F8", "space_group": "P-1", "property": "band gap", "method": {"name": "HSE06, without phonons or spin–orbit coupling, but for the values that name the coupling", "program": "dft", "known_error": "In our tests on 44 magnetic insulators of 3d metals, HSE06 missed the measured gap, mostly an edge of absorption, by 0.7 eV on average, and was usually too wide."}, "notes": ["Whether the gap is direct is judged in the zone of the magnetic cell, which is twice as large as the crystal's primitive cell and folds its bands.", "That is with the moments along c, and is only an estimate, since a magnet's band edges may be other states in the two methods.", "The remaining notes are on the crystal's structure and ground state.", "A non-collinear magnetic order, of which none was calculated, may be lower.", "r²SCAN+U+rVV10 can choose the wrong magnetic order, or give one to a crystal that really has none."], "values": {"band_gap_eV": 1.3, "gap_type": "direct", "least_direct_gap_eV": 1.3, "band_gap_with_spin_orbit_eV": 1.25, "sizes_of_the_largest_moments_within_atomic_spheres_μB": {"Mn": 3.19, "Au": 0.29}}, "structure": {"cell": {"a": 4.613, "b": 6.176, "c": 6.18, "alpha": 91.98, "beta": 77.57, "gamma": 64.7}, "sites": [["Mn", "1a", 0, 0, 0], ["Au", "2i", 0.4496, 0.3268, 0.6813], ["F", "2i", -0.0163, 0.7945, 0.7981], ["F", "2i", 0.2246, 0.1116, 0.729], ["F", "2i", 0.3265, 0.4519, 0.3971], ["F", "2i", 0.4201, 0.7507, 0.0311]], "relaxed_in": "r²SCAN+U+rVV10 (U = 1.7 eV on Mn)", "starting_structure": "a calculated one from the Alexandria database"}, "ground_state": {"method": "r²SCAN+U+rVV10", "program": "dft", "energy_above_hull_meV_per_atom": 78, "band_gap_eV": 0.6, "band_gap_with_spin_orbit_eV": 0.56, "magnetic_order": "antiferromagnetic"}, "notes_on_the_results": {"notes": ["The gap with spin–orbit coupling is HSE06's, less the 0.05 eV that the coupling takes from the gap in r²SCAN+U+rVV10 on this structure.", "The remaining notes are on the crystal's structure and ground state.", "Another structure of this formula, one built by analogy with a form of NiAu₂F₈, in space group P2_1/c, lies 58 meV per atom below the crystal."]}, "run_times": {"this_property": ["HSE06 single point with band energies (22 atoms, 30 k-points, bands at 8 k-points, spin-polarised): 87 s on 16 vCPUs (Intel Xeon)."]}}